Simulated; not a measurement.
{"formula": "Cs4BaF6", "space_group": "R-3c", "property": "electric field gradients and quadrupole couplings", "method": {"name": "r²SCAN", "program": "dft", "known_error": "In our tests on 74 crystals, 83 quadrupole couplings of various elements lay typically 10% from the measured ones, and within 25% four times in five, though small ones can be far off."}, "notes": ["The gradients are for atoms at rest. Vzz is the tensor's principal value of largest size. A coupling is the size of eQVzz/h, for the isotope's tabulated quadrupole moment Q (Stone, IAEA, INDC(NDS)-0833, 2021). A site's number counts its element's sites in the structure's order.", "The remaining notes are on the crystal's structure and ground state.", "The gap of a halide in r²SCAN is typically 25 to 35% too narrow, by our tests."], "values": {"sites": {"Cs1": {"Vzz_1e21_V_per_m2": -9.8, "asymmetry": 0.0, "isotope": "133Cs", "quadrupole_coupling_size_MHz": 0.813, "highest_NQR_line_MHz": 0.174}, "Cs2": {"Vzz_1e21_V_per_m2": -3.13, "asymmetry": 0.34, "isotope": "133Cs", "quadrupole_coupling_size_MHz": 0.26, "highest_NQR_line_MHz": 0.055}, "Ba": {"Vzz_1e21_V_per_m2": -1.42, "asymmetry": 0.0, "Vzz_axis": "along c", "isotope": "137Ba", "quadrupole_coupling_size_MHz": 8.13, "highest_NQR_line_MHz": 4.06}, "F": {"Vzz_1e21_V_per_m2": -0.85, "asymmetry": 0.76}}}, "structure": {"cell": {"a": 11.637, "c": 14.596}, "sites": [["Cs", "6a", 0, 0, 0.25], ["Cs", "18e", 0.3561, 0, 0.25], ["Ba", "6b", 0, 0, 0], ["F", "36f", 0.0261, 0.1886, 0.3959]], "relaxed_in": "r²SCAN", "starting_structure": "a calculated one from the Alexandria database"}, "ground_state": {"method": "r²SCAN", "program": "dft", "energy_above_hull_meV_per_atom": 54, "magnetic_order": "none"}, "run_times": {"this_property": ["r²SCAN single point with electric field gradients (22 atoms, 80 k-points): 29 s on 4 vCPUs (Intel Xeon)."]}}